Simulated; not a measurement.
{"formula": "Li4NiPdO6", "space_group": "C2", "property": "band gap", "method": {"name": "HSE06, without phonons or spin–orbit coupling, but for the values that name the coupling", "program": "dft", "known_error": "In our tests on eight compounds of Cr, Fe, Co or Ni without moments, HSE06's gap was always wider than the measured one, by 0.5 to 2.3 eV, about as much as it lay above plain r²SCAN's."}, "notes": ["If this gap lies between the filled and the empty d levels of Ni, HSE06 may overstate it, since in pyrite it sets such levels over 1 eV farther apart than GW does (Zhang and Jiang, 2021, Front. Chem. 9, 747972).", "HSE06's band edges were sought on its k-mesh, at points where the ground state's bands lie at or near their edges, and where its own levels pointed to a narrower gap. So a place that symmetry doesn't fix is usually taken from those bands, and is only rough.", "Coordinates of k are in the reciprocal axes of the conventional cell."], "structure": {"cell": {"a": 4.979, "b": 8.624, "c": 5, "beta": 109.42}, "sites": [["Li", "2a", 0, 0, 0], ["Li", "2a", 0, 0.3283, 0], ["Li", "2a", 0, 0.6749, 0], ["Li", "2b", 0, 0.1664, 0.5], ["Ni", "2b", 0, 0.8334, 0.5], ["Pd", "2b", 0, 0.5001, 0.5], ["O", "4c", 0.2248, 0.6754, 0.73], ["O", "4c", 0.2362, 0.8381, 0.2745], ["O", "4c", 0.2386, 0.9861, 0.7286]], "relaxed_in": "r²SCAN+U (U = 2.4 eV on Ni)", "starting_structure": "a calculated one from the Open Quantum Materials Database"}, "values": {"band_gap_eV": 2.72, "gap_type": "indirect", "valence_top_at": "zone-boundary point k = (0, 1, 0)", "conduction_bottom_at": "near k = (0.13, 1, 0.4)", "least_direct_gap_eV": 3.0, "least_direct_gap_at": "near k = (0.13, 1, 0.41)", "band_gap_with_spin_orbit_eV": 2.71}, "ground_state": {"method": "r²SCAN+U", "program": "dft", "energy_above_hull_meV_per_atom": 4, "band_gap_eV": 1.4, "magnetic_order": "none"}, "notes_on_the_results": {"notes": ["The gap with spin–orbit coupling is HSE06's, less the 0.01 eV that the coupling takes from the gap in r²SCAN on this structure."]}, "run_times": {"this_property": ["HSE06 single point with band energies (12 atoms, 180 k-points, bands at 8 k-points): 36 s on 16 vCPUs (Intel Xeon).", "r²SCAN single point, 2 runs (12 atoms): 14 s (100 k-points) and 32 s (448 k-points) on 4 vCPUs (Intel Xeon).", "r²SCAN single point with band energies (12 atoms, 100 k-points, bands at 194 k-points): 11 s on 16 vCPUs (Intel Xeon).", "r²SCAN single point with band energies, 3 runs (12 atoms, 100 k-points): from 14 s (bands at 11 k-points) to 23 s (bands at 76 k-points) on 4 vCPUs (Intel Xeon), summing to 55 s.", "r²SCAN+SOC single point with band energies (12 atoms, 100 k-points, with a search for the band edges over many further k-points): 36 s on 16 vCPUs (Intel Xeon).", "Together these used 29 vCPU-minutes.", "Of these, the runs added for a hybrid functional (methods run: HSE06) used 9.6 vCPU-minutes.", "Of these, the runs added for a study of the band edges with spin–orbit coupling (methods run: r²SCAN, r²SCAN+SOC) used 19 vCPU-minutes.", "A calculation may also rest on runs that weren't added for it."]}}